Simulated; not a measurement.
{"formula": "CdBeSe2", "space_group": "Pna2_1", "property": "electric field gradients and quadrupole couplings", "method": {"name": "r²SCAN", "program": "dft", "known_error": "In our tests on 74 crystals, 83 quadrupole couplings of various elements lay typically 10% from the measured ones, and within 25% four times in five, though small ones can be far off."}, "notes": ["The gradients are for atoms at rest. Vzz is the tensor's principal value of largest size. A coupling is the size of eQVzz/h, for the isotope's tabulated quadrupole moment Q (Stone, IAEA, INDC(NDS)-0833, 2021). A site's number counts its element's sites in the structure's order.", "The remaining notes are on the crystal's structure and ground state.", "The gap in r²SCAN is typically 20 to 30% too narrow, by our tests."], "caution": "Some of these results are doubtful; see the notes after them.", "values": {"sites": {"Cd": {"Vzz_1e21_V_per_m2": 2.02, "asymmetry": 0.55}, "Be": {"Vzz_1e21_V_per_m2": 0.031, "asymmetry": 0.1, "Vzz_axis": "at 74° to its shortest bond (to Se)", "isotope": "9Be", "quadrupole_coupling_size_MHz": 0.04, "highest_NQR_line_MHz": 0.02}, "Se1": {"Vzz_1e21_V_per_m2": 2.68, "asymmetry": 1.0}, "Se2": {"Vzz_1e21_V_per_m2": -2.04, "asymmetry": 0.6}}}, "structure": {"cell": {"a": 6.785, "b": 8.032, "c": 6.525}, "sites": [["Cd", "4a", 0.0887, 0.1227, 0], ["Be", "4a", 0.0719, 0.6258, 0.0014], ["Se", "4a", 0.0534, 0.5982, 0.6575], ["Se", "4a", 0.109, 0.1518, 0.5961]], "relaxed_in": "r²SCAN", "starting_structure": "a calculated one from the Alexandria database"}, "ground_state": {"method": "r²SCAN", "program": "dft", "energy_above_hull_meV_per_atom": 26, "magnetic_order": "none"}, "notes_on_the_results": {"notes": ["Among the atoms of Be, Vzz lies along 4 different directions.", "Where the asymmetry is near 1, Vzz's sign and axis say little."]}, "run_times": {"this_property": ["r²SCAN single point with electric field gradients (16 atoms, 120 k-points): 41 s on 4 vCPUs (AMD EPYC)."]}}